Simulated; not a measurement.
{"formula": "Na4Ga3Ge3O12Cl", "space_group": "P-43n", "property": "effective masses", "method": {"name": "r²SCAN without spin–orbit coupling or phonons, as the bare bands' conductivity masses, averaged over each edge's carriers at 300 K", "program": "The DFT code and BoltzTraP2 26.3.1", "known_error": "We have no test on bands as narrow as its holes', whose masses depend strongly on the functional, and whose real carriers often hop as small polarons, while in our tests the electrons' masses of 12 semiconductors were 8% off HSE06's."}, "notes": ["The distance to the next band is the least at one k-point, among the states within 0.1 eV of the edge.", "The remaining notes are on the crystal's structure and ground state.", "The gap in r²SCAN is typically 20 to 30% too narrow, by our tests."], "structure": {"cell": {"a": 9.115}, "sites": [["Na", "8e", 0.1694, 0.1694, 0.1694], ["Ga", "6c", 0.25, 0.5, 0], ["Ge", "6d", 0.25, 0, 0.5], ["O", "24i", 0.0826, 0.3618, 0.6454], ["Cl", "2a", 0, 0, 0]], "relaxed_in": "r²SCAN", "starting_structure": "a calculated one from the Materials Cloud three-dimensional crystals database, as copied in the data set Massive Atomic Diversity"}, "values": {"electron_mass_mₑ": 0.46, "electron_density_of_states_mass_mₑ": 0.46, "effective_density_of_conduction_states_at_300_K_per_cm3": 7.7e+18, "conduction_bottom_at": "Γ", "distance_to_the_next_conduction_band_eV": 1.78, "hole_mass_mₑ": 23, "hole_density_of_states_mass_mₑ": 27, "effective_density_of_valence_states_at_300_K_per_cm3": 3.6e+21, "valence_top_at": "Γ", "distance_to_the_next_valence_band_eV": 0.0}, "ground_state": {"method": "r²SCAN", "program": "dft", "energy_above_hull_meV_per_atom": 0, "magnetic_order": "none"}, "notes_on_the_results": {"notes": ["Three bands meet at the valence top, to within 5 meV."]}, "run_times": {"this_property": ["r²SCAN single point with band energies, 5 runs (46 atoms, 3×3×3 k-mesh): from 20 s (bands at 10 k-points) to 5.5 min (bands at 320 k-points) on 16 vCPUs (AMD EPYC), summing to 11 min.", "BoltzTraP2, band interpolation and Boltzmann transport (46 atoms, 26 bands, 59 irreducible k-points): 7 s on 4 vCPUs (AMD EPYC).", "Together these used 3.0 vCPU-hours."]}}